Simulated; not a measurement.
{"formula": "TaCo5", "space_group": "Cmmm", "property": "magnetic moments under pressure", "method": {"name": "r²SCAN, from cells of slightly less and more volume with the shape and atoms relaxed, at 0 K", "program": "dft", "known_error": "In our tests of r²SCAN on three strongly magnetic metals, the net moment's fall with pressure was within 12% of the measured one in two of them, but three times too small in YFe₂, and in 29 crystals whose d ln m/d ln V was 1 or more, another meta-GGA found no magnetic order in half, and typically differed by a factor of two in the rest."}, "notes": ["The values leave out spin–orbit coupling.", "The remaining notes are on the crystal's structure and ground state.", "r²SCAN puts the magnetic metals Cr, Fe and Co too low in energy beside many of their compounds, so one that has been made can seem unstable, most of all where that element is among its competing phases.", "r²SCAN can give a metal moments that are too large, or that the real one lacks, and can choose the wrong order."], "values": {"log_moment_slope_with_log_volume": 0.77, "hydrostatic_bulk_modulus_GPa": 228}, "structure": {"cell": {"a": 3.558, "b": 10.997, "c": 3.574}, "sites": [["Ta", "2a", 0, 0, 0], ["Co", "2c", 0.5, 0, 0.5], ["Co", "4i", 0, 0.3246, 0], ["Co", "4j", 0, 0.1747, 0.5]], "relaxed_in": "r²SCAN", "starting_structure": "a calculated one from the Alexandria database"}, "ground_state": {"method": "r²SCAN", "program": "dft", "energy_above_hull_meV_per_atom": 62, "magnetic_order": "ferromagnetic"}, "notes_on_the_results": {"notes": ["With 2% less and more volume (steps of 0.02 in ln V), and the shape and atoms relaxed, in the same magnetic order, the pressure changes by +4.79 and −4.35 GPa, which is a bulk modulus of 228 GPa. Each 1% of volume changes a by 0.31%, b by 0.38% and c by 0.31%.", "The integral of the spin density's size, which is 1.44 μB per atom, changes by −1.53% when squeezed and by +1.53% when stretched, so d ln m/d ln V is 0.77. The net moment changes by −0.056 and +0.056 μB per formula unit."]}, "run_times": {"this_property": ["r²SCAN relaxation in a fixed cell, 6 runs (6 atoms, 1,344 k-points, spin-polarised): from 14 s (1 step) to 23 s (3 steps) on 16 vCPUs (Intel Xeon), summing to 1.9 min."]}}